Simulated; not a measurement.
{"series": "elimination from an adsorbed fragment, as the site changes (reaction: SnH₂* → Sn* + H₂(g); crystal: Si; face: (001)-2×1; cover of the other sites: none)", "what_changes": "the site", "about": "These values are gathered from the members' own records, and the series may have further members that aren't given here. A pair of members is compared in the methods that have both. The methods disagree on it if two put it in opposite orders, each by more than any stated margin, and it's otherwise too close to tell if one is within that margin. Signs are counted likewise. A percentage is null where the mean size is within the margin. Agreement between methods doesn't show that they're right.", "quantities": [{"quantity": "the reaction energy, in eV", "methods_and_checks": ["Plane-wave PAW DFT on slabs in the DFT code, with no zero-point terms. A learned potential proposed the structures, r²SCAN+rVV10 converged them, and any other method is a single point on those. This sort of step hasn't been checked against measurements. Where 17 of our saddles' energies from the gas were set against experiments, mostly for small molecules on silicon and metals, r²SCAN+rVV10 was off by 0.38 eV on average (70% of their mean size), and too low in 16. On the same structures the error was 0.30 eV (55%) in rev-vdW-DF2, 0.28 eV (51%) in RPBE. RPBE has no dispersion term, so can put a state that dispersion binds, as it does a large adsorbed molecule, far too high. The methods' agreement is therefore also counted without it."], "members": [{"member": "bridging neighbouring atoms of two dimers in one row (Si and Si)", "note": "Its own record lists a doubt. In RPBE another of its products lies lower. In its lowest product a fragment is also bonded to a further atom of the surface, and other members may have missed such a form.", "r²SCAN+rVV10": 0.16, "HSE06-D3(BJ)": 0.17, "rev-vdW-DF2": -0.05, "RPBE": -0.07}, {"member": "bridging the two atoms of one dimer (Si and Si)", "r²SCAN+rVV10": 0.18, "HSE06-D3(BJ)": 0.22, "rev-vdW-DF2": -0.07, "RPBE": -0.17}], "agreement": {"margin": 0.03, "all methods but RPBE": {"on_each_member's_sign": {"agree": 0, "disagree": 2}, "on_each_pair's_order": {"agree": 0, "disagree": 0, "too_close_to_tell": 1}}, "all methods": {"on_each_member's_sign": {"agree": 0, "disagree": 2}, "on_each_pair's_order": {"agree": 0, "disagree": 1}}, "HSE06-D3(BJ) against r²SCAN+rVV10": {"on_each_member's_sign": {"agree": 2, "disagree": 0}, "on_each_pair's_order": {"agree": 0, "disagree": 0, "too_close_to_tell": 1}, "mean_difference": 0.025, "mean_absolute_difference_as_percent_of_the_mean_size": 14.7, "mean_absolute_difference_in_changes_between_members_as_percent_of_their_mean_size": null}, "rev-vdW-DF2 against r²SCAN+rVV10": {"on_each_member's_sign": {"agree": 0, "disagree": 2}, "on_each_pair's_order": {"agree": 0, "disagree": 0, "too_close_to_tell": 1}, "mean_difference": -0.23, "mean_absolute_difference_as_percent_of_the_mean_size": 135.3, "mean_absolute_difference_in_changes_between_members_as_percent_of_their_mean_size": null}, "RPBE against r²SCAN+rVV10": {"on_each_member's_sign": {"agree": 0, "disagree": 2}, "on_each_pair's_order": {"agree": 0, "disagree": 0, "too_close_to_tell": 1}, "mean_difference": -0.29, "mean_absolute_difference_as_percent_of_the_mean_size": 170.6, "mean_absolute_difference_in_changes_between_members_as_percent_of_their_mean_size": null}}}]}